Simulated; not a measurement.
{"formula": "PbSnTe2", "space_group": "P4/mmm", "property": "barrier to an ion's migration", "of": {"ion": "Te", "charge": -2, "mechanism": "vacancy", "path": "the easiest"}, "method": {"name": "HSE06 in a supercell, on paths from nudged elastic bands in the learned potential PET-MAD", "program": "The DFT code, with UPET 0.3.1 and ASE 3.30 for the paths", "known_error": "In our tests on 21 barriers of charged defects in insulators, nearly all of them vacancies, HSE06 missed the measured one by 0.16 eV on average and was too low in 17, where r²SCAN missed by 0.13 eV."}, "notes": ["Those differ slightly, which adds to the error of any difference between the runs, and can by itself fail a check.", "Within one search, any second potential only recalculates the energies, with no atom moved, and its figures aren't given here.", "The values leave out spin–orbit coupling.", "The remaining notes are on the crystal's structure and ground state.", "Without spin–orbit coupling, the gap in r²SCAN+rVV10 of a compound of Pb, Bi or Po can be far wider than the real one, as it is in PbTe and Bi₂Te₃.", "With spin–orbit coupling a gap in r²SCAN+rVV10 is usually too narrow, so it needn't be nearer the real one than the gap without."], "caution": "Some of these results are doubtful; see the notes after them.", "structure": {"cell": {"a": 4.537, "c": 6.414}, "sites": [["Pb", "1a", 0, 0, 0], ["Sn", "1d", 0.5, 0.5, 0.5], ["Te", "1b", 0, 0, 0.5], ["Te", "1c", 0.5, 0.5, 0]], "relaxed_in": "r²SCAN+rVV10", "starting_structure": "an ordered model of a disordered alloy, made by putting other elements into a structure from the Materials Project or the Crystallography Open Database and relaxing it with the learned potential PET-OMat"}, "values": {"barrier_eV": null}, "ground_state": {"method": "r²SCAN+rVV10", "program": "dft", "energy_above_hull_meV_per_atom": 8, "magnetic_order": "none"}, "notes_on_the_results": {"notes": ["No barrier is given, since with the charge of Te as a simple ion, the vacancy's supercell has no gap left in HSE06, so either that isn't its charge, a level is partly filled, or the supercell is too small.", "The search ran in the learned potential PET-MAD, in a supercell of 64 atoms that repeats every 12.8 Å, with the crystal's lattice held. The vacancy is made by removing Te²⁻, against a uniform background charge. The crystal's gap is too narrow to tell whether the vacancy keeps that charge, or passes some of it to the bands. The lattice is r²SCAN+rVV10's, and HSE06's own could give another barrier. Nothing is added to HSE06 for the dispersion forces that the ground state's method has.", "r²SCAN+rVV10 by the DFT code ran first, and put the saddle that seems to limit the path at 1.02 eV, with no correction for the cell's size. That isn't HSE06's value.", "In PET-MAD the perfect supercell is slightly unstable: relaxed from small random shifts, its atoms end up to 0.08 Å from their sites, and its energy falls by 0.5 meV per atom, or 0.03 eV in all. The hops are those of the distorted supercell, with one of each kind standing for the rest.", "As the potential relaxes it in this supercell, without DFT, the vacancy is lowest at Te2. It is 0.10 eV higher at Te1. In HSE06, Te1 is the lowest, and Te2 is as low.", "Energies are counted from the vacancy's lowest form, and the potential's values, in the same supercell, are in brackets. Those values and all of the potential's other figures below come from structures that the potential relaxed and DFT didn't. The potential's figures are counted from its own lowest form, which it puts 0.10 eV below the one that is lowest in HSE06. The vacancy's hop calculated in HSE06 is one from Te1 to Te1, of 4.54 Å along a, with its saddle at 0.96 eV (1.01).", "The potential's own energies, on structures that it relaxed and DFT didn't, give 1.01 eV in this supercell. Taken as they stand, DFT's give a path in the ab plane at 0.96 eV. That figure fails a check, so it may be far off, and doesn't count as a value.", "The potential's own figures are also in doubt, since the top of a hop that may decide the barrier changes from 1.01 to 1.29 eV between supercells of 64 and 320 atoms."]}, "run_times": {"this_property": ["HSE06 single point (4 atoms, 64 k-points): 9 s on 16 vCPUs (AMD EPYC).", "HSE06 single point, 4 runs (63 atoms, 4 k-points, charged cell): 1.7 to 2.0 min each on 32 vCPUs (AMD EPYC), summing to 7.3 min.", "r²SCAN+rVV10 single point (4 atoms, 64 k-points): 4 s on 4 vCPUs (AMD EPYC).", "r²SCAN+rVV10 single point, 9 runs (63 atoms, 4 k-points, charged cell): 22 to 31 s each on 16 vCPUs (AMD EPYC), summing to 3.8 min.", "The learned potential PET-MAD, relaxations and nudged elastic bands for a vacancy's hops, then single points of the smaller cell in PET-OMat (63 atoms, at least 3 paths, minima and saddles relaxed again with 319 atoms): 6.3 min on 16 vCPUs (Intel Xeon).", "The learned potential PET-MAD, finite-difference Hessian to precondition DFT's steps, 3 runs (63 atoms): 30 to 43 s each on 4 vCPUs, summing to 1.9 min.", "HSE06 single point, 4 runs (63 atoms, 4 k-points, charged cell): 19 min to 2.0 h each on 32 vCPUs (AMD EPYC), summing to 4.9 h.", "HSE06 single point, unfinished (63 atoms, 4 k-points, spin-polarised, charged cell): 20 h on 32 vCPUs (AMD EPYC).", "Together these used 802 vCPU-hours."]}}